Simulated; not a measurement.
{"formula": "Bi2AuSe2", "space_group": "P2_1/m", "property": "electric field gradients and quadrupole couplings", "method": {"name": "r²SCAN+rVV10", "program": "dft", "known_error": "These runs use's own PAW data, which differ from the ground state's."}, "notes": ["Spin–orbit coupling is left out, which can move the gradients at and beside Bi and Au. In our tests it moved some heavy elements' by next to nothing, and Bi's in Bi₂Se₃ by over half."], "caution": "Some of these results are doubtful; see the notes after them.", "structure": {"cell": {"a": 5.807, "b": 4.084, "c": 11.943, "beta": 100.43}, "sites": [["Bi", "2e", 0.1872, 0.25, 0.1303], ["Bi", "2e", 0.2875, 0.25, 0.5901], ["Au", "2e", 0.6622, 0.25, 0.9966], ["Se", "2e", 0.6627, 0.25, 0.2376], ["Se", "2e", 0.7865, 0.25, 0.5983]], "relaxed_in": "r²SCAN+rVV10", "starting_structure": "a calculated one from the Alexandria database"}, "values": {"sites": {"Bi1": {"Vzz_1e21_V_per_m2": 55.7, "asymmetry": 0.82, "Vzz_axis": "towards a neighbouring Se", "isotope": "209Bi", "quadrupole_coupling_size_MHz": 569, "highest_NQR_line_MHz": 89.4}, "Bi2": {"Vzz_1e21_V_per_m2": 12.2, "asymmetry": 0.79, "Vzz_axis": "towards a neighbouring Se", "isotope": "209Bi", "quadrupole_coupling_size_MHz": 125, "highest_NQR_line_MHz": 19.7}, "Au": {"Vzz_1e21_V_per_m2": 13.8, "asymmetry": 0.26, "isotope": "197Au", "quadrupole_coupling_size_MHz": 183, "highest_NQR_line_MHz": 92.3}, "Se1": {"Vzz_1e21_V_per_m2": 10.9, "asymmetry": 0.19}, "Se2": {"Vzz_1e21_V_per_m2": 16.7, "asymmetry": 0.48}}}, "ground_state": {"method": "r²SCAN+rVV10", "program": "dft", "energy_above_hull_meV_per_atom": 108, "magnetic_order": "none"}, "notes_on_the_results": {"notes": ["The gradients are for atoms at rest. Vzz is the tensor's principal value of largest size. A coupling is the size of eQVzz/h, for the isotope's tabulated quadrupole moment Q (Stone, IAEA, INDC(NDS)-0833, 2021, and for Bi arXiv:2503.19488). A site's number counts its element's sites in the structure's order.", "By Löwdin's projections in the DFT code, Bi1's p orbital along the axis of Vzz holds 0.79 electrons, and the two across it 1.06 each on average; Bi2's p orbital along the axis of Vzz holds 0.75 electrons, and the two across it 0.80 each on average. These counts move charge from anions to cations, so they compare only between sites with like neighbours, and to about 0.03 electron. In our tests such counts followed large changes of a gradient, but not always those of about 10%.", "The gradient at Au is less sure than the known error says. Those of linear gold(I) were 11 to 38% too small, and those of square-planar gold(III) up to 1.9 mm/s off, most of all where the measured one is near zero.", "At Au, Se1 and Se2, a coarser mesh of k-points may change the gradient by up to a quarter, or by 0.04 × 10²¹ V/m² where it is small.", "Where the asymmetry is near 1, Vzz's sign and axis say little.", "The remaining notes are on the crystal's structure and ground state.", "The crystal's relaxation moved far from the starting structure.", "Spin–orbit coupling takes the ground state's density of states at the Fermi level from 0.19 to 0.23 per eV per atom."]}, "run_times": {"this_property": ["r²SCAN+rVV10 single point with electric field gradients (10 atoms, 1,400 k-points): 51 s on 16 vCPUs (Intel Xeon).", "r²SCAN+rVV10 single point with electric field gradients on a coarser k-mesh as a check (10 atoms, 704 k-points): 3.0 min on 4 vCPUs (Intel Xeon).", "r²SCAN+rVV10 single point (10 atoms, 324 k-points): 23 s on 16 vCPUs (AMD EPYC).", "Together these used 32 vCPU-minutes."]}}